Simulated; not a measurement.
{"formula": "Sb2Te3", "space_group": "C2/m", "property": "lattice thermal conductivity", "of": {"temperature_K": 600}, "method": {"name": "the phonons' Boltzmann equation by relaxation times, with three-phonon and isotope scattering, and wave-like tunnelling between branches, on forces from r²SCAN+rVV10", "program": "The DFT code and phono3py 4.13, with our own scripts for the force constants", "known_error": "In our tests near 300 K, some in PBEsol, crystals that were too anharmonic for this method or had imaginary modes came out at 0.3 to 4 times the measured value."}, "notes": ["An element's sites are numbered in the order in which the structure lists them.", "Wavevectors q are in the reciprocal axes of the conventional cell.", "The values leave out spin–orbit coupling.", "The remaining notes are on the crystal's structure and ground state.", "Without spin–orbit coupling, a narrow gap in r²SCAN+rVV10 of a compound of Sb, Te, Hg or Tl can be too wide as well as too narrow.", "With spin–orbit coupling a gap in r²SCAN+rVV10 is usually too narrow, so it needn't be nearer the real one than the gap without."], "caution": "Some of these results are doubtful; see the notes after them.", "structure": {"cell": {"a": 15.457, "b": 4.247, "c": 10.175, "beta": 95.4}, "sites": [["Sb", "4i", 0.0185, 0, 0.2855], ["Sb", "4i", 0.2352, 0, 0.6837], ["Te", "4i", 0.1698, 0, 0.1454], ["Te", "4i", 0.3638, 0, 0.5035], ["Te", "4i", 0.427, 0, 0.1381]], "relaxed_in": "r²SCAN+rVV10", "starting_structure": "a calculated one from the Materials Project"}, "values": {"conductivity_W_per_m_K": null}, "ground_state": {"method": "r²SCAN+rVV10", "program": "dft", "energy_above_hull_meV_per_atom": 35, "magnetic_order": "none"}, "notes_on_the_results": {"notes": ["The conductivity isn't settled, since the fitted force constants give imaginary phonons, among them one of 4i cm⁻¹ at q = (1, 0, 1/2) (in the Brillouin zone of C2/m), moving the atoms mostly along b, with 51% of its kinetic energy on Te (19% on Te1 and 16% on Te2) and 49% on Sb (33% on Sb2 and 16% on Sb1), which may be the fit's error or a real instability.", "With the imaginary modes simply left out, phono3py gives 0.60 W/(m K) at 600 K, as a mean over directions, with principal values from 0.26 to 1.0. That is by relaxation times and tunnelling, and without four-phonon scattering. It may be far off, and counts as no value. In our test in DFT, five real crystals with modes of up to 110i cm⁻¹ came out at 0.3 to 1.9 times their measured conductivities.", "In its harmonic spectrum, by frozen waves, a mode at Γ or on the zone's boundary is too soft, beside the calculation's noise, to be sure of its frequency or that it's real.", "The remaining notes are on the crystal's structure and ground state.", "The crystal lies 35 meV per atom above another structure of this formula, a measured one (COD 9007590) in space group R-3m, whose strongest bonds, judged by their lengths, form layers."]}, "run_times": {"this_property": ["Drawing of randomly displaced supercells: 1 s on 4 vCPUs (AMD EPYC).", "r²SCAN+rVV10 single point, 146 runs: from 17 s (30 atoms, 18 k-points) to 98 s (50 atoms, 40 k-points) on 16 vCPUs, summing to 87 min.", "r²SCAN DFPT permittivity and Born charges with their ground state (10 atoms, 120 k-points, 360-point k-mesh for the density and further k-points of its own for the field's response): 5.9 min on 16 vCPUs (AMD EPYC).", "phono3py, harmonic phonons, after a fit of force constants to given forces (10 atoms, 1,050 q-points): 68 s on 16 vCPUs (AMD EPYC).", "phono3py, phonon Boltzmann transport by relaxation times with three-phonon scattering, after a fit of force constants to given forces (10 atoms, 1,050 q-points): 4.4 min on 16 vCPUs (AMD EPYC).", "Together these used 26 vCPU-hours."]}}